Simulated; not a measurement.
{"formula": "HgAs2O6", "space_group": "P-31m", "property": "effective masses", "method": {"name": "r²SCAN without spin–orbit coupling or phonons, as the bare bands' conductivity masses, averaged over each edge's carriers at 300 K", "program": "The DFT code and BoltzTraP2 26.3.1"}, "notes": ["A carrier's mass is the harmonic mean over directions.", "The distance to the next band is the least at one k-point, among the states within 0.1 eV of the edge.", "Spin–orbit coupling on its heavy atoms can change the masses markedly.", "Coordinates of k are in the reciprocal axes of the conventional cell.", "The remaining notes are on the crystal's structure and ground state.", "The gap in r²SCAN is typically 20 to 30% too narrow, by our tests."], "caution": "Some of these results are doubtful; see the notes after them.", "values": {"electron_mass_mₑ": 0.23, "electron_masses_by_direction_mₑ": {"in the ab plane": 0.23, "along c": 0.24}, "electron_density_of_states_mass_mₑ": 0.23, "effective_density_of_conduction_states_at_300_K_per_cm3": 2.7e+18, "conduction_bottom_at": "Γ", "distance_to_the_next_conduction_band_eV": 3.98, "hole_mass_mₑ": 1.1, "hole_masses_by_direction_mₑ": {"in the ab plane": 1.3, "along c": 0.74}, "hole_density_of_states_mass_mₑ": 7.0, "effective_density_of_valence_states_at_300_K_per_cm3": 4.6e+20, "valence_top_at": "near k = (0.33, 0.33, 0.14)", "distance_to_the_next_valence_band_eV": 0.0}, "structure": {"cell": {"a": 4.87, "c": 5.039}, "sites": [["Hg", "1a", 0, 0, 0], ["As", "2d", "1/3", "2/3", 0.5], ["O", "6k", 0.379, 0, 0.2968]], "relaxed_in": "r²SCAN", "starting_structure": "a measured one from the Crystallography Open Database"}, "ground_state": {"method": "r²SCAN", "program": "dft", "energy_above_hull_meV_per_atom": 0, "magnetic_order": "none"}, "notes_on_the_results": {"notes": ["The gap of these bands, 1.50 eV, is well under HSE06's with spin–orbit coupling, 2.54, so a light band's mass is probably too light."], "on_the_method": {"known_error": "These bands' gap is far from HSE06's, which our tests don't cover, and a light band's mass can then be off by a factor of two or more."}}, "run_times": {"this_property": ["r²SCAN single point with band energies, 2 runs (9 atoms, 5×5×5 k-mesh): 5 s (bands at 1 k-point) and 9 s (bands at 81 k-points) on 4 vCPUs (AMD EPYC).", "r²SCAN single point with band energies, 4 runs (9 atoms, 5×5×5 k-mesh): from 5 s (bands at 249 k-points) to 7 s (bands at 320 k-points) on 16 vCPUs (AMD EPYC), summing to 24 s.", "BoltzTraP2, band interpolation and Boltzmann transport (9 atoms, 3 bands, 583 irreducible k-points): 7 s on 4 vCPUs (Intel Xeon).", "Together these used 7.8 vCPU-minutes."]}}